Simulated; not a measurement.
{"formula": "Mg2MnWO6", "space_group": "R3", "property": "Bader charges", "method": {"name": "r²SCAN+U (U = 1.7 eV on Mn and 3 eV on W), with Bader's analysis of the density", "program": "our DFT code", "known_error": "In our tests on over 100 crystals, our DFT code's and VASP's mean charges of an element differed by 0.01 e in the median, and by about 0.3 e at most, in perchlorates, where our DFT code's match a calculation with all the electrons."}, "notes": ["Sites are numbered by element in the order of the structure's list, and are given only where an element's atoms differ by 0.05 e or more.", "A Bader charge is not an oxidation state: in a salt it's usually smaller, and in an alloy it also counts how the atoms share the space.", "Our own script averages the atoms' charges, and gives any maximum of the density on a bond between two like atoms of a non-metal or metalloid to those atoms.", "The values leave out spin–orbit coupling.", "The remaining notes are on the crystal's structure and ground state.", "In our tests on oxides of divalent Mn or Ni, the gap in r²SCAN with a U was mostly too narrow, by up to 1.8 eV.", "With spin–orbit coupling a gap in r²SCAN+U is usually too narrow, so it needn't be nearer the real one than the gap without.", "r²SCAN+U can choose the wrong magnetic order, or give one to a crystal that really has none."], "structure": {"cell": {"a": 5.182, "c": 14.025}, "sites": [["Mg", "3a", 0, 0, 0], ["Mg", "3a", 0, 0, 0.4999], ["Mn", "3a", 0, 0, 0.2167], ["W", "3a", 0, 0, 0.7035], ["O", "9b", 0.0035, 0.6424, 0.4338], ["O", "9b", 0.0077, 0.291, 0.6093]], "relaxed_in": "r²SCAN+U (U = 1.7 eV on Mn and 3 eV on W)", "starting_structure": "a calculated one from the Materials Project"}, "values": {"mean_charges_e": {"Mg": 1.76, "Mn": 1.57, "W": 3.19, "O": -1.38}, "charges_of_unlike_sites_e": {"O1": -1.34, "O2": -1.42}, "mean_basin_volumes_Å3": {"Mg": 4.7, "Mn": 10.0, "W": 8.6, "O": 13.5}}, "ground_state": {"method": "r²SCAN+U", "program": "our DFT code", "energy_above_hull_meV_per_atom": 17, "magnetic_order": "antiferromagnetic"}, "run_times": {"this_property": ["Our DFT code, r²SCAN+U single point with Bader charges (20 atoms, 196 k-points, spin-polarised): 22 s on 16 vCPUs (AMD EPYC)."]}}